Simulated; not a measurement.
{"formula": "CoI2", "space_group": "P-3m1", "property": "a calculation that gave no result", "of": "relaxed structure and ground state", "method": {"name": "r²SCAN-L", "program": "VASP 6.6.1", "in_general": "The crystal is relaxed with density functional theory in VASP, a plane-wave PAW code, using r²SCAN-L, a meta-GGA functional that takes the density's Laplacian in place of the orbitals' kinetic energy, with spin. DFT starts from a learned potential's guess (PET-MAD or PET-OMat) where that lies near the starting structure, and from the starting structure too where the guess goes far. A few collinear magnetic orders are tried wherever a moment survives, and the relaxation keeps the starting symmetry unless such an order lowers it. All this is at 0 K, for perfectly ordered crystals, without zero-point energy, spin–orbit coupling, a Hubbard U or long-range dispersion forces. VASP gives the energies, forces and stresses, and our own optimiser moves the atoms and the cell, with the stress corrected for the finite cutoff. With moments it converges badly in VASP at these settings. In our tests on 16 small magnets a tenth of its runs failed, and only four crystals had a result after four or more hours on 16 CPUs. Four elements that it doesn't take here converged in it to energies that seem too low by over 0.1 eV per atom, and a compound could do the same."}, "notes": ["Its times may leave out other runs that it had begun."], "structure": {"relaxed_in": null, "starting_structure": "a calculated one from the Materials Project", "before_relaxation": {"space_group": "P-3m1", "cell": {"a": 3.892, "c": 6.634}, "sites": [["Co", "1a", 0, 0, 0], ["I", "2d", "1/3", "2/3", 0.2228]]}}, "notes_on_the_results": {"notes": ["The electrons did not reach self-consistency."]}, "run_times": {"this_calculation": ["VASP, r²SCAN-L single point (3 atoms, 75 k-points, spin-polarised, light settings): 12 min on 4 vCPUs (AMD EPYC).", "The learned potential PET-OMat, finite-difference Hessian to precondition DFT's relaxation (3 atoms): 6 s on 4 vCPUs (AMD EPYC).", "VASP, r²SCAN-L relaxation, with its SCF unconverged, 2 runs (3 atoms, 288 k-points, spin-polarised): 59 min to 1.7 h each on 16 vCPUs (AMD EPYC).", "VASP, check of an input that wasn't run, unfinished: 2 s on 16 vCPUs (AMD EPYC).", "Together these used 43 vCPU-hours."]}}